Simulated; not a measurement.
{"series": "ZrO2 with n Si on cation sites, in a cell of 32 formula units, as a (111) film at 0% strain", "what_changes": "the number n", "about": "These values are gathered from the members' own records, and the series may have further members that aren't given here. A pair of members is compared in the methods that have both. The methods disagree on it if two put it in opposite orders, each by more than any stated margin, and it's otherwise too close to tell if one is within that margin. Signs are counted likewise. A percentage is null where the mean size is within the margin. Agreement between methods doesn't show that they're right.", "quantities": [{"quantity": "the monoclinic (P2₁/c) phase's energy over that of the polar phase in the film's named orientation, in meV per formula unit", "methods_and_checks": ["DFT, from structures that the learned potential PET-MAD proposed. Each semilocal functional has its own relaxations, and any other method is a single point on those of r²SCAN+rVV10. A film is a bulk cell, strained from its own composition's stress-free polar phase. This phase takes its lowest orientation on that plane in r²SCAN+rVV10, while the polar one that it's set against isn't turned. The other methods mostly keep that orientation, which needn't be their lowest. The nearest checks against measurements follow, for r²SCAN+rVV10. The tetragonal phase's energy over the monoclinic's at 0 K, against the heats of that change in hot HfO2 and ZrO2: 28% too high on 2 values (mark 30%); the change is 98% off. This missed our marks. Whether the dopants with which one lab found a high remanent polarisation (Y, La, Sr, Ba, Nd, Sm and Er) favour polar over monoclinic HfO2, at 6.25%, more than those with a low one (Al, Ga, In, Mg, Co and Ni): 42 of 42 pairs go the right way. This met our marks. The order within either group wasn't tested. Which way HfO2's phases move with more Y, Sr, Ba, Mg or Ce, against experiment: 5 of 6 go the right way. This met our marks. The wrong one is Mg's."], "members": [{"member": "n = 0 (Zr32O64)", "note": "Its own record lists a doubt. The cell that is listed as the monoclinic phase is strongly distorted, and lies 37% of the way to the tetragonal phase.", "r²SCAN": 27.6, "PBEsol": 36.7, "LDA": 58.0, "HSE06": 16.1}, {"member": "n = 2 (Zr30Si2O64)", "note": "Its own record lists a doubt. The cell that is listed as the monoclinic phase is strongly distorted, and lies 36% of the way to the tetragonal phase. In LDA, the monoclinic phase relaxed to a structure nearer to the tetragonal phase.", "r²SCAN": 16.6, "PBEsol": 15.8, "HSE06": 5.4}]}, {"quantity": "the tetragonal (P4₂/nmc) phase's energy over that of the polar phase in the film's named orientation, in meV per formula unit", "methods_and_checks": ["DFT, from structures that the learned potential PET-MAD proposed. Each semilocal functional has its own relaxations, and any other method is a single point on those of r²SCAN+rVV10. A film is a bulk cell, strained from its own composition's stress-free polar phase. This phase takes its lowest orientation on that plane in r²SCAN+rVV10, while the polar one that it's set against isn't turned. The other methods mostly keep that orientation, which needn't be their lowest. The nearest checks against measurements follow, for r²SCAN+rVV10. The tetragonal phase's energy over the monoclinic's at 0 K, against the heats of that change in hot HfO2 and ZrO2: 28% too high on 2 values (mark 30%); the change is 98% off. This missed our marks. Whether the dopants with which one lab found a high remanent polarisation (Y, La, Sr, Ba, Nd, Sm and Er) favour polar over monoclinic HfO2, at 6.25%, more than those with a low one (Al, Ga, In, Mg, Co and Ni): 42 of 42 pairs go the right way. This met our marks. The order within either group wasn't tested. Which way HfO2's phases move with more Y, Sr, Ba, Mg or Ce, against experiment: 5 of 6 go the right way. This met our marks. The wrong one is Mg's."], "members": [{"member": "n = 0 (Zr32O64)", "r²SCAN+rVV10": 27.8, "r²SCAN": 31.0, "PBEsol": 27.1, "LDA": 12.6, "HSE06": 32.5}, {"member": "n = 2 (Zr30Si2O64)", "r²SCAN": -29.9, "PBEsol": -27.2, "LDA": -44.3, "HSE06": -26.1}]}, {"quantity": "the best-oriented polar phase's energy over that of the polar phase in the film's named orientation, in meV per formula unit", "methods_and_checks": ["DFT, from structures that the learned potential PET-MAD proposed. Each semilocal functional has its own relaxations, and any other method is a single point on those of r²SCAN+rVV10. A film is a bulk cell, strained from its own composition's stress-free polar phase. This phase takes its lowest orientation on that plane in r²SCAN+rVV10, while the polar one that it's set against isn't turned. The other methods mostly keep that orientation, which needn't be their lowest. The nearest checks against measurements follow, for r²SCAN+rVV10. The tetragonal phase's energy over the monoclinic's at 0 K, against the heats of that change in hot HfO2 and ZrO2: 28% too high on 2 values (mark 30%); the change is 98% off. This missed our marks. Whether the dopants with which one lab found a high remanent polarisation (Y, La, Sr, Ba, Nd, Sm and Er) favour polar over monoclinic HfO2, at 6.25%, more than those with a low one (Al, Ga, In, Mg, Co and Ni): 42 of 42 pairs go the right way. This met our marks. The order within either group wasn't tested. Which way HfO2's phases move with more Y, Sr, Ba, Mg or Ce, against experiment: 5 of 6 go the right way. This met our marks. The wrong one is Mg's."], "members": [{"member": "n = 0 (Zr32O64)", "r²SCAN+rVV10": 0.0, "r²SCAN": 0.0, "PBEsol": 0.0, "LDA": 0.0, "HSE06": 0.0}, {"member": "n = 2 (Zr30Si2O64)", "r²SCAN+rVV10": 0.0, "r²SCAN": 0.0, "PBEsol": 0.0, "LDA": 0.0, "HSE06": 0.0}], "agreement": {"margin": 2.0, "all methods": {"on_each_member's_sign": {"agree": 0, "disagree": 0, "too_close_to_tell": 2}, "on_each_pair's_order": {"agree": 0, "disagree": 0, "too_close_to_tell": 1}}, "r²SCAN against r²SCAN+rVV10": {"on_each_member's_sign": {"agree": 0, "disagree": 0, "too_close_to_tell": 2}, "on_each_pair's_order": {"agree": 0, "disagree": 0, "too_close_to_tell": 1}, "mean_difference": 0.0, "mean_absolute_difference_as_percent_of_the_mean_size": null, "mean_absolute_difference_in_changes_between_members_as_percent_of_their_mean_size": null}, "PBEsol against r²SCAN+rVV10": {"on_each_member's_sign": {"agree": 0, "disagree": 0, "too_close_to_tell": 2}, "on_each_pair's_order": {"agree": 0, "disagree": 0, "too_close_to_tell": 1}, "mean_difference": 0.0, "mean_absolute_difference_as_percent_of_the_mean_size": null, "mean_absolute_difference_in_changes_between_members_as_percent_of_their_mean_size": null}, "LDA against r²SCAN+rVV10": {"on_each_member's_sign": {"agree": 0, "disagree": 0, "too_close_to_tell": 2}, "on_each_pair's_order": {"agree": 0, "disagree": 0, "too_close_to_tell": 1}, "mean_difference": 0.0, "mean_absolute_difference_as_percent_of_the_mean_size": null, "mean_absolute_difference_in_changes_between_members_as_percent_of_their_mean_size": null}, "HSE06 against r²SCAN+rVV10": {"on_each_member's_sign": {"agree": 0, "disagree": 0, "too_close_to_tell": 2}, "on_each_pair's_order": {"agree": 0, "disagree": 0, "too_close_to_tell": 1}, "mean_difference": 0.0, "mean_absolute_difference_as_percent_of_the_mean_size": null, "mean_absolute_difference_in_changes_between_members_as_percent_of_their_mean_size": null}}}, {"quantity": "the polar phase's gap, in eV", "methods_and_checks": ["DFT, from structures that the learned potential PET-MAD proposed. Each semilocal functional has its own relaxations, and any other method is a single point on those of r²SCAN+rVV10. A film is a bulk cell, strained from its own composition's stress-free polar phase. The gap counts a defect's level. The nearest checks against measurements follow. The HSE06 gap, against a film of Hf0.5Zr0.5O2: 6% too high on 1 value (mark 10%). This met our marks."], "members": [{"member": "n = 0 (Zr32O64)", "r²SCAN+rVV10": 4.4, "r²SCAN": 4.4, "PBEsol": 3.87, "LDA": 3.9, "HSE06": 5.52}, {"member": "n = 2 (Zr30Si2O64)", "r²SCAN+rVV10": 4.28, "r²SCAN": 4.31, "PBEsol": 3.77, "LDA": 3.76, "HSE06": 5.42}], "agreement": {"margin": 0.03, "all methods": {"on_each_member's_sign": {"agree": 2, "disagree": 0}, "on_each_pair's_order": {"agree": 1, "disagree": 0}}, "r²SCAN against r²SCAN+rVV10": {"on_each_member's_sign": {"agree": 2, "disagree": 0}, "on_each_pair's_order": {"agree": 1, "disagree": 0}, "mean_difference": 0.015, "mean_absolute_difference_as_percent_of_the_mean_size": 0.3, "mean_absolute_difference_in_changes_between_members_as_percent_of_their_mean_size": 25.0}, "PBEsol against r²SCAN+rVV10": {"on_each_member's_sign": {"agree": 2, "disagree": 0}, "on_each_pair's_order": {"agree": 1, "disagree": 0}, "mean_difference": -0.52, "mean_absolute_difference_as_percent_of_the_mean_size": 12.0, "mean_absolute_difference_in_changes_between_members_as_percent_of_their_mean_size": 16.7}, "LDA against r²SCAN+rVV10": {"on_each_member's_sign": {"agree": 2, "disagree": 0}, "on_each_pair's_order": {"agree": 1, "disagree": 0}, "mean_difference": -0.51, "mean_absolute_difference_as_percent_of_the_mean_size": 11.8, "mean_absolute_difference_in_changes_between_members_as_percent_of_their_mean_size": 16.7}, "HSE06 against r²SCAN+rVV10": {"on_each_member's_sign": {"agree": 2, "disagree": 0}, "on_each_pair's_order": {"agree": 1, "disagree": 0}, "mean_difference": 1.13, "mean_absolute_difference_as_percent_of_the_mean_size": 26.0, "mean_absolute_difference_in_changes_between_members_as_percent_of_their_mean_size": 16.7}}}, {"quantity": "the barrier to uniform reversal across the cation planes, in meV per formula unit", "methods_and_checks": ["DFT, from structures that the learned potential PET-MAD proposed. Each semilocal functional has its own relaxations, and any other method is a single point on those of r²SCAN+rVV10. A film is a bulk cell, strained from its own composition's stress-free polar phase. A barrier is its top over the starting state, so it leaves out the larger climb from any lower structure on the way. Barriers have no measured values. The nearest checks against measurements follow, for r²SCAN+rVV10. The steepest slope of a uniform reversal's energy against its polarisation, on the route where it's least, against the coercive fields along c of (111) HfO2 films with Ce, Y or Zr: 7.7 times as large on 5 values (mark 50%). This missed our marks. Films switch by nuclei and moving walls."], "members": [{"member": "n = 0 (Zr32O64)", "r²SCAN+rVV10": 133.0, "r²SCAN": 145.4, "PBEsol": 138.3, "LDA": 137.2, "HSE06": 166.5}, {"member": "n = 2 (Zr30Si2O64)", "r²SCAN+rVV10": 172.3, "r²SCAN": 184.2, "PBEsol": 173.0, "LDA": 165.3, "HSE06": 202.0}], "agreement": {"margin": 2.0, "all methods": {"on_each_member's_sign": {"agree": 2, "disagree": 0}, "on_each_pair's_order": {"agree": 1, "disagree": 0}}, "r²SCAN against r²SCAN+rVV10": {"on_each_member's_sign": {"agree": 2, "disagree": 0}, "on_each_pair's_order": {"agree": 1, "disagree": 0}, "mean_difference": 12.1, "mean_absolute_difference_as_percent_of_the_mean_size": 8.0, "mean_absolute_difference_in_changes_between_members_as_percent_of_their_mean_size": 1.3}, "PBEsol against r²SCAN+rVV10": {"on_each_member's_sign": {"agree": 2, "disagree": 0}, "on_each_pair's_order": {"agree": 1, "disagree": 0}, "mean_difference": 3.0, "mean_absolute_difference_as_percent_of_the_mean_size": 2.0, "mean_absolute_difference_in_changes_between_members_as_percent_of_their_mean_size": 11.7}, "LDA against r²SCAN+rVV10": {"on_each_member's_sign": {"agree": 2, "disagree": 0}, "on_each_pair's_order": {"agree": 1, "disagree": 0}, "mean_difference": -1.4, "mean_absolute_difference_as_percent_of_the_mean_size": 3.7, "mean_absolute_difference_in_changes_between_members_as_percent_of_their_mean_size": 28.5}, "HSE06 against r²SCAN+rVV10": {"on_each_member's_sign": {"agree": 2, "disagree": 0}, "on_each_pair's_order": {"agree": 1, "disagree": 0}, "mean_difference": 31.6, "mean_absolute_difference_as_percent_of_the_mean_size": 20.7, "mean_absolute_difference_in_changes_between_members_as_percent_of_their_mean_size": 9.7}}}, {"quantity": "the barrier on the lowest free path found, in meV per formula unit", "methods_and_checks": ["DFT, from structures that the learned potential PET-MAD proposed. Each semilocal functional has its own relaxations, and any other method is a single point on those of r²SCAN+rVV10. A film is a bulk cell, strained from its own composition's stress-free polar phase. A barrier is its top over the starting state, so it leaves out the larger climb from any lower structure on the way. On a free path the rows of atoms needn't reverse in step, so its barrier depends on the cell's size. The main method is r²SCAN+rVV10. The other methods have only the saddle that is highest in the main one. Barriers have no measured values. The nearest checks against measurements follow, for r²SCAN+rVV10. The steepest slope of a uniform reversal's energy against its polarisation, on the route where it's least, against the coercive fields along c of (111) HfO2 films with Ce, Y or Zr: 7.7 times as large on 5 values (mark 50%). This missed our marks. Films switch by nuclei and moving walls."], "members": [{"member": "n = 0 (Zr32O64)", "r²SCAN+rVV10": 42.4, "r²SCAN": 41.0, "PBEsol": 41.7, "LDA": 39.4, "HSE06": 40.9}, {"member": "n = 2 (Zr30Si2O64)", "note": "Not every route had a reversed state to search towards. Its own record lists a doubt. In r²SCAN no saddle was found near the free path's top, so it has no value there. In PET-MAD the free path passes through a structure 31 meV per formula unit below both polar states. The barrier that is given counts from the start, and the climb out of that structure is larger.", "r²SCAN+rVV10": 4.5, "PBEsol": 7.5, "LDA": 5.8, "HSE06": 5.4}], "agreement": {"margin": 2.0, "all methods": {"on_each_member's_sign": {"agree": 2, "disagree": 0}, "on_each_pair's_order": {"agree": 1, "disagree": 0}}, "PBEsol against r²SCAN+rVV10": {"on_each_member's_sign": {"agree": 2, "disagree": 0}, "on_each_pair's_order": {"agree": 1, "disagree": 0}, "mean_difference": 1.15, "mean_absolute_difference_as_percent_of_the_mean_size": 7.9, "mean_absolute_difference_in_changes_between_members_as_percent_of_their_mean_size": 9.8}, "LDA against r²SCAN+rVV10": {"on_each_member's_sign": {"agree": 2, "disagree": 0}, "on_each_pair's_order": {"agree": 1, "disagree": 0}, "mean_difference": -0.85, "mean_absolute_difference_as_percent_of_the_mean_size": 9.2, "mean_absolute_difference_in_changes_between_members_as_percent_of_their_mean_size": 11.3}, "HSE06 against r²SCAN+rVV10": {"on_each_member's_sign": {"agree": 2, "disagree": 0}, "on_each_pair's_order": {"agree": 1, "disagree": 0}, "mean_difference": -0.3, "mean_absolute_difference_as_percent_of_the_mean_size": 5.1, "mean_absolute_difference_in_changes_between_members_as_percent_of_their_mean_size": 6.3}}}, {"quantity": "the polarisation that reverses across the cation planes, in μC/cm²", "methods_and_checks": ["DFT, from structures that the learned potential PET-MAD proposed. Each semilocal functional has its own relaxations, and any other method is a single point on those of r²SCAN+rVV10. A film is a bulk cell, strained from its own composition's stress-free polar phase. The nearest checks against measurements follow, for r²SCAN+rVV10. The polarisation by the tetragonal route, against spontaneous ones inferred from Y-doped HfO2 films: 12% off on 3 values (mark 20%). This met our marks. That polarisation, against √3 times the remanent one of (111) HfO2 films with Ce, Y or Zr: 2.1 times as large on 5 values (mark 20%); the changes are 46% off; 2 of 2 go the right way. This missed our marks. A remanent value counts only the part of a film that is polar and switches."], "members": [{"member": "n = 0 (Zr32O64)", "r²SCAN+rVV10": 66.4, "r²SCAN": 67.8, "PBEsol": 66.2, "LDA": 66.1}, {"member": "n = 2 (Zr30Si2O64)", "r²SCAN+rVV10": 79.6, "r²SCAN": 81.0, "PBEsol": 78.7, "LDA": 78.4}], "agreement": {"margin": 0.3, "all methods": {"on_each_member's_sign": {"agree": 2, "disagree": 0}, "on_each_pair's_order": {"agree": 1, "disagree": 0}}, "r²SCAN against r²SCAN+rVV10": {"on_each_member's_sign": {"agree": 2, "disagree": 0}, "on_each_pair's_order": {"agree": 1, "disagree": 0}, "mean_difference": 1.4, "mean_absolute_difference_as_percent_of_the_mean_size": 1.9, "mean_absolute_difference_in_changes_between_members_as_percent_of_their_mean_size": 0.0}, "PBEsol against r²SCAN+rVV10": {"on_each_member's_sign": {"agree": 2, "disagree": 0}, "on_each_pair's_order": {"agree": 1, "disagree": 0}, "mean_difference": -0.55, "mean_absolute_difference_as_percent_of_the_mean_size": 0.8, "mean_absolute_difference_in_changes_between_members_as_percent_of_their_mean_size": 5.3}, "LDA against r²SCAN+rVV10": {"on_each_member's_sign": {"agree": 2, "disagree": 0}, "on_each_pair's_order": {"agree": 1, "disagree": 0}, "mean_difference": -0.75, "mean_absolute_difference_as_percent_of_the_mean_size": 1.0, "mean_absolute_difference_in_changes_between_members_as_percent_of_their_mean_size": 6.8}}}]}